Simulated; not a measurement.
{"film": "amorphous In–Ga–Zn oxide (In:Ga:Zn = 10:1:1)", "defect": "one added H", "series": "Added H atoms in amorphous In–Ga–Zn oxide (In:Ga:Zn = 10:1:1), from site to site", "method": "Plane-wave PAW DFT in our DFT code, at the one k-point (¼, ¼, ¼) and at the film's own fixed lattice. r²SCAN found the structures, with the middle of a smooth cutoff at 330 eV in the searches and then at 540 eV. HSE06, DD-PBE0 and HISS are single points at those structures, at 510 eV. DD-PBE0 has 1/ε∞ = 0.25 of exact exchange, by the film's calculated ε∞, and HISS is a double range-separated hybrid. An even number of electrons was relaxed without spin, and then tested for a lower magnetic state in r²SCAN, but in the hybrids only at saddles with a narrow gap. \"HSE06, relaxed\" is no single point, but has each structure converged again in HSE06. At each charge DFT relaxed starting structures about the site, and for a full shell that stayed there a learned potential proposed more. The lowest form at the site was taken, which needn't be the lowest in the cell. Where hops were searched, it then settled, step by step, into any lower minimum that it reaches with its electrons kept, either over less than 0.2 eV or, if that minimum is no hop away, by a way no higher than its lowest hop. Values are for the settled form unless they say otherwise. H was searched throughout one sphere, of radius 3.5 Å about an O, so its forms lie at different places. At +1 it's a hydroxyl. At −1 it was searched as H⁻ on metal, and separately as a hydroxyl beside two electrons that metals trap within 4.2 Å of the H, and a level takes the lower of those in each method unless it says otherwise. That second search mostly began by drawing two metals together as the O between them made way. It had no learned potential, hops or settling, so how fast its form arises is unknown, and charge 0 wasn't started from it. A formation energy has the Fermi level at the conduction edge, counts O from ½O₂ and H from ½H₂ at rest, and has Kumagai and Oba's correction for a charge's images. A level (q/q′) is the Fermi level at which those charges tie. Levels are counted from the same method's conduction edge in the perfect cell, with its atoms at rest, so a negative one is in the gap and a positive one in the band. That edge is at Γ, from a 2×2×2 mesh. Electrons that spread over more than a quarter of the atoms are the band's, and give no value. Atoms' shares and charges, lengths and harmonic wavenumbers are r²SCAN's. A free energy adds the ideal gas and three modes for each atom that comes or goes, and no other change in the film's vibrations or edges. To see whether the glass itself had relaxed, each full shell's form was undone, with any missing O put back in the best of up to 25 holes. A form one hop away wasn't, and may include such a gain. It's the end of one of the lowest few hops, and others may end lower. In, Ga and Zn count as bonded to O within 2.65, 2.35 and 2.5 Å, and to H within 2.45, 2.2 and 2.25. A bond to O is broken or made if it passes that by 0.15 Å on both sides. Coordinates are in Å from the O, the vacant site, the H or the middle of two H.", "film's_making": "The film is modelled by 7 cubic, periodic and stoichiometric cells of 177 atoms, with no surface and no hydrogen of their own. A learned potential cooled each from a melt, at 30 K/ps from 1,900 to 700 K, at no pressure. Most compositions were cooled more slowly, but those like this one then tend to crystallise. 1 more of this film's cells was dropped for beginning to crystallise. r²SCAN relaxed the cells to zero pressure, though a cube keeps a shear stress of about 1 GPa, and aged them: it put a vacancy (neutral, and +2) or a proton at each O, or a hydride beside each metal atom, relaxed, undid that and relaxed again, and kept any form that was over 0.04 eV lower with no O–O or metal–metal bond. A wider search can still find lower ones. A sputtered or ALD film isn't made so, and its structure may differ.", "known_errors": "At 34 sites r²SCAN's search was repeated with twice the effort and another seed. Of their 60 forms, 49 kept their energy within 0.05 eV. Seven came out lower, by up to 0.4 eV (about 30% of r²SCAN's gap), and four higher, by up to 0.75. Forms in five compositions were relaxed again in cells eight times as large, in r²SCAN at the lower cutoff and with no new search. Some bare vacancies then gave their electrons to the band, and fell by 0.4 to 1.5 eV (30% of r²SCAN's gap or more), so the small cell can hold forms that a film wouldn't. They were all three neutral ones whose filled level lay within 0.3 eV of the conduction edge, three of 13 from there to 0.7, and seven of nine at +1 within 0.6, but none of 13 deeper forms. With electrons kept at the defect, 39 levels moved by 0.05 eV (root mean square; 4% of that gap), and 81 formation energies by 0.06, but 20 others, in which more than five atoms move over 0.5 Å, by 0.18 (15%). At the same structures, 16 r²SCAN levels differed in VASP by 0.04 eV, and 40 formation energies by 0.07 (root mean squares; 3 and 5% of the gap). From each method's conduction edge, 29 levels lay on average 0.57 eV higher in r²SCAN than in the RPA with G₀W₀'s edge, and 0.40 higher in HSE06 (19 and 14% of G₀W₀'s gap). DD-PBE0's and HISS's differed from the RPA's by 2 and 5% of it (root mean squares), though their gaps are 17% wider. Those tests were made before the hydroxyl was searched at −1. With about twice the starts its energy stayed within 0.05 eV at 17 of 24 sites, fell at six, by up to 0.3 eV (about 25% of r²SCAN's gap), and rose at one, by 0.4. A site then also starts from the whole cell's other minima, which lowered about one in eight, by a median of 0.3 eV and up to 1.2. Others may be missed by as much. In cells eight times as large, 20 forms with two electrons trapped beside one H were relaxed again too. Five of the nine whose filled level lay over r²SCAN's conduction edge or within 0.3 eV of it gave them to the band, but none of 11 deeper ones. With their electrons kept, their levels moved by 0.05 eV (root mean square; 3% of r²SCAN's gap). With the hydroxyl, 13 r²SCAN levels differed in VASP by 0.02 eV (2% of the gap), and 11 lay on average 0.57 eV over the RPA's, HSE06's 0.36 over, DD-PBE0's 0.04 under and HISS's 0.06 over (19, 12, 1 and 2% of G₀W₀'s gap). The correction for images puts its whole charge at the H, which by a model of two point charges lowers its level by about 0.02 eV.", "lab_check": "We found no measured thermodynamic level or formation energy of this defect in an amorphous film, so those and their trends with composition are unchecked. r²SCAN and HSE06 make H a shallow donor in crystalline ZnO, In₂O₃ and β-Ga₂O₃, as H or muonium is observed to be, while DD-PBE0 and HISS put its (+1/−1) level 0.3 eV under β-Ga₂O₃'s conduction edge. In dense amorphous InGaZnO₄ each method makes the lowest H⁺ stabler than the lowest H⁻ up to the conduction edge, in all eight cells, and in HSE06 no neutral atom was stable at any of 58 sites, as measured carriers and muons imply. A hydroxyl beside two trapped electrons, which was searched after that check, is stabler than the cell's lowest H⁺ at the edge in one of them in DD-PBE0 and HISS, and in none in r²SCAN or HSE06. With no bar set, H⁻'s filled level there (at the 50 or so sites where it stood out from the valence band) was on average 27% shallower in HSE06 than a measured state that grows with H but may be OH's, and 3 to 6% deeper in HISS and DD-PBE0. Five of hydrogen's harmonic wavenumbers in crystalline ZnO and In₂O₃ were 5.3% from measured ones in r²SCAN (root mean square, with the stretches' anharmonicity taken out), which just misses our bar of 5%. HSE06's gap of amorphous InGaZnO₄ is 21% under measured ones, and DD-PBE0's and HISS's are 8 to 9% over.", "cell": {"atoms": "In60 Ga6 Zn6 O105", "side_Å": 13.36, "film's_density_g/cm³": 6.57}, "site": "cell 4, site 130, an O that was chosen at random, apart from its cell's others", "cell's_gap_eV": {"r²SCAN": 1.03, "HSE06": 2.08, "DD-PBE0": 2.76, "HISS": 2.98, "HSE06, relaxed": 2.14}, "calculated_static_permittivity_in_the_correction": 14.6, "charges": [{"charge": "+1", "starting_structures": "57, of which 14 went to another place or bonding", "hydrogen_is": "a hydroxyl", "hydrogen": [{"nearest_O_Å": 0.973, "next_O_Å": 2.21, "between_those_O_Å": 3.14, "nearest_O's_metals": "In at 2.11 Å (6 O), In at 2.13 Å (6 O)", "Bader_charge_e": 0.59}], "from_the_chosen_site_Å": 3.0, "film's_change": {"furthest_move": "O by 0.66 Å", "move_over_0.5_Å": "1 O", "bonds_broken": "1 In–O"}, "atoms_within_3.5_Å_xyz": "H 0.00 0.00 0.00; O -0.88 0.41 -0.06; O 2.06 -0.38 0.71; In -1.57 0.86 1.88; In -2.14 -0.67 -1.39; Ga 1.80 1.15 1.64; O -0.33 -0.96 -2.54; O 0.35 0.70 2.73; O -1.29 -2.57 -0.47; O 1.28 2.60 0.59; In 2.74 -0.88 -1.21; Zn 0.43 0.72 -3.12; O 2.26 0.83 -2.24; In 0.52 -2.81 -1.74; O -1.72 2.88 0.60; O -1.73 -1.15 2.75; In -1.73 2.62 -1.43", "H's_wavenumbers_cm⁻¹": [3594, 942, 635], "formation_energy_eV": {"r²SCAN": -1.0, "HSE06": -0.84, "DD-PBE0": -0.54, "HISS": -0.47, "HSE06, relaxed": -0.8}, "of_which_the_images'_correction_in_r²SCAN_eV": 0.09, "to_add_for_a_free_energy_eV": {"for its H, against 0.05 bar of H₂": {"100 °C": 0.44}}}, {"charge": "0", "searched_without": "any start from the hydroxyl beside trapped electrons, which with one electron may be a form too, and the lowest", "starting_structures": "2, of which 2 gave electrons to the conduction band", "no_form": "r²SCAN found none here, and the hybrids weren't tried."}, {"charge": "−1", "searched_as": "H⁻ on metal", "starting_structures": "45, of which 8 went to another place or bonding and 15 gave electrons to the conduction band", "hydrogen_is": "H on metal", "hydrogen": [{"nearest_O_Å": 2.435, "its_metals": "In at 1.98 Å (5 O), In at 2.01 Å (5 O)", "Bader_charge_e": -0.48}], "from_the_chosen_site_Å": 2.67, "film's_change": {"furthest_move": "O by 0.37 Å"}, "atoms_within_3.5_Å_xyz": "H 0.00 0.00 0.00; In -1.07 -1.55 -0.61; In 0.29 -0.03 1.99; O -1.42 -1.31 1.48; O 1.29 1.70 1.27; In 0.31 0.59 -2.43; O -1.73 0.18 -1.86; O 0.60 -1.56 -1.97; O 1.87 -1.54 1.26; O 2.28 0.71 -1.33; In 2.50 -1.38 -0.80; O -0.20 2.46 -1.64; Zn -2.12 1.96 -1.01; O -1.56 1.02 2.65; In 0.37 3.23 0.33; Ga -2.93 -0.27 1.73; O -3.28 1.01 0.43", "H's_wavenumbers_cm⁻¹": [1231, 1081, 642], "highest_filled_Kohn–Sham_level_with_over_8%_on_H,_where_near_or_over_the_valence_edge_eV": {"r²SCAN": -0.47, "HSE06": -1.22, "DD-PBE0": -1.9, "HISS": -1.96, "HSE06, relaxed": -1.32}, "formation_energy_eV": {"r²SCAN": 2.09, "HSE06": 1.99, "DD-PBE0": 1.68, "HISS": 1.65, "HSE06, relaxed": 1.94}, "of_which_the_images'_correction_in_r²SCAN_eV": 0.1, "a_lower_form_one_hop_away": {"hop": "H moves among the metals", "barrier_in_r²SCAN_eV": 0.52, "formation_energy_eV": {"r²SCAN": 1.75, "HSE06": 1.64, "DD-PBE0": 1.33, "HISS": 1.25, "HSE06, relaxed": 1.59}}, "to_add_for_a_free_energy_eV": {"for its H, against 0.05 bar of H₂": {"100 °C": 0.3, "250 °C": 0.42}}}, {"charge": "−1", "searched_as": "a hydroxyl beside two trapped electrons", "starting_structures": "101, of which 66 gave electrons to the conduction band, 17 went to another place or bonding and 2 trapped their charge elsewhere in the film. The structure given was relaxed from a minimum of another search in this cell", "hydrogen_is": "a hydroxyl", "hydrogen": [{"nearest_O_Å": 0.968, "next_O_Å": 2.48, "between_those_O_Å": 2.86, "nearest_O's_metals": "Ga at 1.93 Å (4 O), In at 2.10 Å (5 O)", "Bader_charge_e": 0.57}], "trapped_electrons": {"of_the_highest_filled_level": "In with 4 O has 20% (and gains 0.73 e), In with 4 O has 13% (and gains 0.36 e)", "closest_of_those_metals": "In–In at 2.83 Å, against 3.40 in the perfect film"}, "from_the_chosen_site_Å": 3.35, "film's_change": {"furthest_move": "O by 1.99 Å", "move_over_0.5_Å": "2 O", "bonds_broken": "2 In–O", "bonds_made": "2 In–O"}, "atoms_within_3.5_Å_xyz": "H 0.00 0.00 0.00; O -0.81 0.41 0.34; Ga -2.19 0.07 -0.97; O 1.65 1.84 0.11; In -0.43 2.45 0.57; O -1.44 -1.41 -1.63; In 2.49 -0.59 0.57; O 1.35 -0.52 2.37; In -0.58 -1.04 2.87; O -1.24 -2.61 1.52; O 0.78 -3.25 -0.85; In 2.16 -1.89 -1.92; O -3.43 -0.39 0.28", "H's_wavenumbers_cm⁻¹": [3683, 836, 668], "trapped_electrons'_Kohn–Sham_level_eV": {"r²SCAN": -0.51, "HSE06": -1.11, "DD-PBE0": -1.77, "HISS": -1.68, "HSE06, relaxed": -1.18}, "formation_energy_eV": {"r²SCAN": 1.39, "HSE06": 1.31, "DD-PBE0": 1.01, "HISS": 1.16, "HSE06, relaxed": 1.26}, "of_which_the_images'_correction_in_r²SCAN_eV": 0.05, "to_add_for_a_free_energy_eV": {"for its H, against 0.05 bar of H₂": {"100 °C": 0.44}}, "relaxed_at_+1,_in_r²SCAN_at_the_lower_cutoff": {"over_the_form_given_at_+1_eV": 0.15, "film's_furthest_atom_from_its_first_place_Å": 0.33}}], "level_(+1/−1)_from_the_conduction_edge_eV": {"r²SCAN": 1.2, "HSE06": 1.08, "DD-PBE0": 0.78, "HISS": 0.82, "HSE06, relaxed": 1.03}, "that_level_with_each_form_at_−1_eV": {"searched as H⁻ on metal": {"r²SCAN": 1.55, "HSE06": 1.42, "DD-PBE0": 1.11, "HISS": 1.06, "HSE06, relaxed": 1.37}, "searched as a hydroxyl beside two trapped electrons": {"r²SCAN": 1.2, "HSE06": 1.08, "DD-PBE0": 0.78, "HISS": 0.82, "HSE06, relaxed": 1.03}}, "that_level_with_the_lower_forms_one_hop_away_eV": {"r²SCAN": 1.2, "HSE06": 1.08, "DD-PBE0": 0.78, "HISS": 0.82, "HSE06, relaxed": 1.03}, "stable_charge_at_the_conduction_edge,_before_any_hop": {"r²SCAN": "+1", "HSE06": "+1", "DD-PBE0": "+1", "HISS": "+1", "HSE06, relaxed": "+1"}, "those_methods_agree_on_it": true, "note_on_the_runs": "A run of rough relaxations has up to four, with the time of all and the steps of the longest.", "run_times": ["rough r²SCAN relaxations of a search, in our DFT code, 31 runs (177 to 178 atoms): 70 to 688 s each on 8 vCPUs (AMD EPYC).", "relaxations with a learned potential, and not DFT, 2 runs (178 atoms): 8 to 9 s each on one shared H100.", "r²SCAN relaxation and single point, in our DFT code, 3 runs (178 atoms): 194 to 284 s each on 8 vCPUs (AMD EPYC).", "single points in HSE06, DD-PBE0, HISS, with the search for lower states, in our DFT code, 3 runs (177 to 178 atoms): 40 to 43 s each on one H200.", "HSE06 relaxation and single point, in our DFT code, 3 runs (177 to 178 atoms): 22 to 24 s each on one H200.", "r²SCAN force constants by finite differences, in our DFT code, 3 runs (178 atoms): 189 to 454 s each on 8 vCPUs (AMD EPYC).", "the molecule H₂ in each method, in our DFT code (2 atoms): 65 s on one H200.", "rough r²SCAN relaxations of a search, in our DFT code, 28 runs (177 to 178 atoms): 96 to 2,139 s each on 4 vCPUs (AMD EPYC, Intel Xeon).", "single points in HSE06, DD-PBE0, HISS, with the search for lower states, in our DFT code (178 atoms): 51 s on one H100.", "HSE06 relaxation and single point, in our DFT code (178 atoms): 29 s on one H100.", "rough r²SCAN relaxations of a search, in our DFT code (177 atoms): 9 s on one H200.", "r²SCAN relaxation and single point, in our DFT code (177 atoms): 12 s on one H200.", "single points in r²SCAN, HSE06, DD-PBE0, HISS, with the search for lower states, in our DFT code (177 atoms): 141 s on one H200.", "single points in HSE06, with the search for lower states, in our DFT code (177 atoms): 43 s on one H200."]}